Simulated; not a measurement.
{"formula": "K3Mg2PdF9", "space_group": "P-3m1", "property": "relaxed structure and formation energy", "method": {"name": "r²SCAN", "program": "dft", "known_error": "On oxides and halides in our tests, it missed measured formation enthalpies by 0.07 eV per atom and volumes by 1% on average. Its competing phases and elements may have used any of our builds. Put on one zero, their energies agreed within 0.13 meV per atom in nine of ten, but about one magnetic run in fifty ended in another state."}, "notes": ["A learned potential took the relaxation's first steps, and DFT finished it. No distortion of lower symmetry was looked for, except any that an order of spins or orbitals brings, so the crystal may be unstable against one.", "The hull is built from a list of measured and predicted phases of these elements, in the same method. Most of those were relaxed by a learned potential and then loosely by DFT, which in a few left the potential's cell as it was.", "In our tests the cohesive energies of 22 transition metals missed by 0.4 eV per atom on average, and a compound carries its elements' errors in proportion.", "A label such as K1 counts that element's sites, in the structure's order.", "The formation energy is relative to bcc K, hcp Mg, fcc Pd (ferromagnetic in r²SCAN, unlike the real metal; the moments lower that metal by about 10 meV per Pd atom) and F₂ molecules.", "Our list of phases has no other structure of this formula, so none was compared.", "Its gap is called direct or indirect in the zone of the magnetic cell, which is twice as large as the crystal's primitive cell and folds its bands.", "r²SCAN can choose the wrong magnetic order, or give one to a crystal that really has none."], "caution": "Some of these results are doubtful; see the notes after them.", "values": {"formation_energy_eV_per_atom": -3.077, "energy_above_hull_meV_per_atom": 15, "cohesive_energy_eV_per_atom": 4.28, "band_gap_eV": 2.42, "gap_is_direct": false, "least_direct_gap_eV": 2.47, "density_g_per_cm3": 3.62, "volume_Å3_per_atom": 13.57, "magnetic_order": "antiferromagnetic", "kind_of_order_is_decided_in_this_method": true, "net_moment_μB_per_formula_unit": 0.0, "dimensions_of_bonding": 3, "is_polar": false, "nearest_neighbours_Å": {"Mg–F": 1.98, "Pd–F": 2.16, "K–F": 2.86}, "neighbours": {"K1": "12 F (6 at 2.86 and 6 at 2.88 Å) [KF₁₂ cuboctahedron]", "K2": "12 F (6 at 2.88, 3 at 2.90 and 3 at 2.92 Å) [KF₁₂ cuboctahedron]", "Mg": "6 F (3 at 1.98 and 3 at 1.99 Å) [MgF₆ octahedron]", "Pd": "6 F at 2.16 Å [PdF₆ octahedron]", "F1": "2 Mg at 1.99 Å (180° apart) and 4 K (2 at 2.88 and 2 at 2.92 Å)", "F2": "1 Mg at 1.98 Å, 1 Pd at 2.16 Å and 4 K (1 at 2.86, 2 at 2.88 and 1 at 2.90 Å)"}, "shortest_distances_of_other_pairs_Å": {"K–Mg": 3.49, "K–Pd": 3.52, "Mg–Mg": 3.98}, "lowest_mixture_of_other_formulas": [{"formula": "KMgF3", "space_group": "Pm-3m", "share_of_atoms": 0.667, "formation_energy_eV_per_atom": -3.577, "structure_is_from": "the Materials Project"}, {"formula": "KPdF3", "space_group": "Pm-3m", "share_of_atoms": 0.333, "formation_energy_eV_per_atom": -2.121, "structure_is_from": "the Materials Project"}], "energy_above_that_mixture_meV_per_atom": 15}, "structure": {"cell": {"a": 5.756, "c": 7.094}, "sites": [["K", "1a", 0, 0, 0], ["K", "2d", "1/3", "2/3", 0.3386], ["Mg", "2d", "1/3", "2/3", 0.8462], ["Pd", "1b", 0, 0, 0.5], ["F", "3e", 0.5, 0, 0], ["F", "6i", 0.1741, 0.8259, 0.68]], "relaxed_in": "r²SCAN", "before_relaxation": {"source": "a calculated one from the Alexandria database", "space_group": "P-3m1", "cell": {"a": 5.852, "c": 7.216}, "sites": [["K", "1a", 0, 0, 0], ["K", "2d", "1/3", "2/3", 0.3396], ["Mg", "2d", "1/3", "2/3", 0.8468], ["Pd", "1b", 0, 0, 0.5], ["F", "3e", 0.5, 0, 0], ["F", "6i", 0.174, 0.826, 0.68]]}}, "notes_on_the_results": {"notes": ["Through its 6 F, Mg shares corners with 3 Mg (Mg–F–Mg 180°) and 3 Pd. Through its 6 F, Pd shares corners with 6 Mg. That count leaves out K.", "Without a U, the gap in r²SCAN of a compound with moments on an open d shell can be several times too narrow."]}, "run_times": {"relaxation_and_ground_state": ["The learned potential PET-MAD, first guess at the structure, which DFT may not use (15 atoms): 14 s on 4 vCPUs (AMD EPYC).", "r²SCAN single point, 4 runs: from 10 s (15 atoms, 4×4×4 k-mesh, light settings) to 27 s (30 atoms, 32 k-points, spin-polarised, light settings) on 4 vCPUs (Intel Xeon), summing to 66 s.", "r²SCAN single point, 5 runs (spin-polarised): from 7 s (15 atoms, 243 k-points) to 20 s (30 atoms, 144 k-points) on 16 vCPUs (Intel Xeon), summing to 64 s.", "r²SCAN relaxation (15 atoms, 4×4×4 k-mesh, spin-polarised, 5 steps): 9 s on 16 vCPUs (Intel Xeon).", "r²SCAN single point with band energies, 2 runs (30 atoms, 144 k-points, spin-polarised): 50 s (bands at 46 k-points) and 1.8 min (bands at 75 k-points) on 16 vCPUs (Intel Xeon).", "Together these used 66 vCPU-minutes."]}}